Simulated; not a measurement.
{"material": "I-42m Zr₃GeO₈(001) on Fm-3m TiC(100)", "what": "A dielectric film's permittivity, and the inverse capacitance of its ideal interface, calculated in r²SCAN+rVV10", "check_against_measurements": "The interface capacitance from this method failed its check against measurements, so it is only an ideal, abrupt interface's and shouldn't be taken for a real device's. On six measured capacitors it did worse than guessing, being about 60 m²/F too low for two of amorphous Al₂O₃, for which sapphire stood in, and from 7 too low to 9 too high for the others. The permittivities were far better than guessing, but also missed the bars that were set beforehand: the static one through a few crystals with soft modes, and the electronic one narrowly.", "cell": {"method": "Both lattices are from r²SCAN+rVV10 in VASP, and the electrode is strained to fit the film. This is the pair's smallest fit, whose faces needn't be those that would grow. The learned potential PET-MAD, with D3's dispersion, relaxed 32 placings and chose the endings and how the two lie. r²SCAN+rVV10 in our DFT code then relaxed the stack to 0.01 eV/Å, within any symmetry that it nearly had, and with the electrode's last 3 Å held where that potential left it. The DFT runs have no spin. It wasn't searched for unstable modes, and nothing tests whether the two would react.", "film": {"bulk_lattice_lengths_A": [5.009, 5.009, 10.454], "atoms": 120, "thickness_between_outer_atoms_A": 25.3, "plane_at_the_interface_before_relaxing": "4 O"}, "electrode": {"bulk_lattice_lengths_A": [4.326, 4.326, 4.326], "atoms": 50, "thickness_between_outer_atoms_A": 8.6, "plane_at_the_interface_before_relaxing": "5 Ti and 5 C", "strain_in_the_plane": "+3.6% and +3.6%"}, "shortest_distance_across": "1.97 Å, from the electrode's Ti to the film's O"}, "definitions": "The permittivity is along the film's normal. For a film of thickness t, 1/C per area is t/(ε ε₀) plus this one interface's inverse capacitance, and a capacitor's other interface adds its own. t counts from where the film would begin if all its atoms had the density of its middle, and each Å by which that plane is moved into the film adds 11.29/ε m²/F. A negative value only means that the film acts thinner than t. The added oxide thickness is the same quantity in Å of SiO₂. The electrode's imperfect screening is included. A small part of that, the Fermi level's rise within its bands, was worked out from its levels outside the program. Here t counts from 1.44 Å above the electrode's highest atom. Our DFT code's own output counts t from the input's dielectric_boundary, midway between the two sides, and lacks that small part, so it prints another value.", "with_relaxed_ions": {"method": "r²SCAN+rVV10, on 4×4 k-points with 0.15 eV of Gaussian smearing. A charged sheet over the film draws in 3×10¹² electrons per cm², and the values come from a straight line through the potential's change in the film. The ions relax in its field, at 0 K, with the film free along its normal and in shear but clamped in its plane. Constant forces cancel those that the first relaxation left.", "program": "Our DFT code (PAW, 500 eV)", "known_error": "The permittivity was a median of 4% from measurements at room temperature, on 39 crystals, but four of the five measured above 30 came out 18 to 110% too high. The inverse capacitance failed its check, and in trials on about 40 stacks a thicker film, a tighter relaxation or an electrode's finer k-mesh moved it by up to 0.8 m²/F, but for one that then fell into another structure.", "errors_from_the_lines_bend_and_any_leak_alone": {"permittivity": 0.1, "inverse_capacitance_m2_per_F": 0.08}, "static_permittivity": 15.7, "inverse_interface_capacitance_m2_per_F": 0.1, "added_oxide_thickness_A": 0.0}, "with_frozen_ions": {"method": "r²SCAN+rVV10, on 4×4 k-points with 0.15 eV of Gaussian smearing. A charged sheet over the film draws in 3×10¹² electrons per cm², and the values come from a straight line through the potential's change in the film. The ions are frozen.", "program": "Our DFT code (PAW, 500 eV)", "known_error": "The permittivity was 5% too high on average, against 36 measured crystals. This inverse capacitance wasn't compared with measurements. A k-mesh twice as fine moved it by up to 0.3 m²/F on ten electrodes. VASP repeated it within 0.5 on five of the six stacks that had a value in both codes.", "errors_from_the_lines_bend_and_any_leak_alone": {"permittivity": 0.008, "inverse_capacitance_m2_per_F": 0.06}, "electronic_permittivity": 4.55, "inverse_interface_capacitance_m2_per_F": 1.2, "added_oxide_thickness_A": 0.4}, "bulk_crystal": {"method": "The dielectric response of the film's bulk crystal in r²SCAN+rVV10, along the film's normal, at 0 K and in a fixed cell", "program": "our DFT code", "known_error": "Against measurements, the electronic value was 5% too high on average (41 crystals). The static one was a median of 5% off (43), but up to 60% too high where a mode is soft, and over three times too high in rutile.", "pressure_at_this_lattice_GPa": -0.3, "static_permittivity": 15.7, "electronic_permittivity": 4.56}, "structure": {"about": "As relaxed above. The first 120 atoms are the film's.", "cell_in_the_plane_A": [[5.009, 5.009], [-5.009, 5.009]], "symbols": "O O Zr Ge O O O O Zr Zr O O O O Zr Ge O O O O Zr Zr O O O O Zr Ge O O O O Zr Zr O O O O Zr Ge O O O O Zr Zr O O O O Zr Ge O O O O Zr Zr O O O O Zr Ge O O O O Zr Zr O O O O Zr Ge O O O O Zr Zr O O O O Zr Ge O O O O Zr Zr O O O O Zr Ge O O O O Zr Zr O O O O Zr Ge O O O O Zr Zr O O Ti C Ti C Ti C Ti C Ti C Ti C Ti C Ti C Ti C Ti C Ti C Ti C Ti C Ti C Ti C Ti C Ti C Ti C Ti C Ti C Ti C Ti C Ti C Ti C Ti C", "positions_A": "1.07 1.08 41.72; 3.75 3.76 41.73; 2.42 2.43 40.80; 4.92 4.92 41.03; 0.97 3.83 40.07; -1.18 5.99 40.07; 3.39 3.40 39.11; 1.47 1.48 39.13; 2.53 5.02 38.24; 0.00 7.55 38.24; 0.99 4.05 37.32; -0.97 6.00 37.32; 3.59 3.60 36.53; 1.45 1.46 36.53; 0.02 0.03 35.62; 2.52 2.53 35.61; -1.41 6.47 34.69; 1.45 3.60 34.69; 1.00 1.01 33.94; 4.05 4.05 33.94; 0.02 2.53 33.00; -2.49 5.03 33.00; -1.50 6.56 32.05; 1.54 3.51 32.05; 1.08 1.09 31.32; 3.96 3.97 31.32; 2.52 2.53 30.39; 0.02 0.03 30.39; 1.08 3.97 29.45; -1.05 6.10 29.45; 3.50 3.51 28.72; 1.53 1.54 28.73; -2.49 5.04 27.77; 0.02 2.53 27.77; 1.00 4.05 26.81; -0.97 6.02 26.82; 3.59 3.60 26.09; 1.45 1.47 26.11; 0.01 0.03 25.17; 2.51 2.53 25.16; -1.43 6.47 24.22; 1.46 3.60 24.21; 1.00 1.03 23.55; 4.05 4.04 23.48; 0.00 2.51 22.52; -2.54 5.05 22.57; -1.48 6.51 21.55; 1.52 3.52 21.54; 1.09 1.10 21.00; 3.96 4.01 20.80; -2.45 7.52 19.87; 0.05 0.14 19.96; 1.19 4.11 18.90; -1.19 5.75 18.97; -1.33 8.13 18.14; 1.47 1.54 18.45; -2.05 6.05 17.03; -0.11 1.87 17.00; 1.82 2.78 16.42; -0.03 6.39 16.48; 1.07 6.09 41.72; -1.26 3.76 41.73; 2.42 7.43 40.80; -0.09 4.93 41.03; 0.97 8.84 40.07; 3.83 5.99 40.07; -1.62 3.40 39.11; 1.47 6.49 39.13; -2.48 5.02 38.24; 0.00 2.54 38.24; -4.02 4.05 37.32; -0.97 1.00 37.32; -1.42 3.60 36.53; 1.45 6.47 36.53; 0.02 5.04 35.62; 2.52 7.54 35.61; 3.60 6.47 34.69; 1.45 8.61 34.69; 1.00 6.02 33.94; -0.96 4.05 33.94; 0.02 7.54 33.00; 2.52 5.03 33.00; -1.51 1.55 32.05; -3.47 3.51 32.06; 1.08 6.10 31.31; -1.05 3.97 31.31; -2.49 2.53 30.38; 0.02 5.03 30.38; -3.92 3.96 29.46; -1.05 1.09 29.46; -1.51 3.51 28.71; 1.54 6.55 28.72; 2.52 5.03 27.77; 0.02 7.54 27.77; 1.00 9.06 26.84; 4.04 6.02 26.83; -1.41 3.60 26.08; 1.45 6.47 26.09; 0.01 5.03 25.15; -2.49 2.53 25.16; 3.59 6.47 24.23; 1.46 8.62 24.25; 1.01 6.02 23.49; -0.96 4.07 23.44; 0.00 7.51 22.54; 2.51 4.98 22.55; 3.48 6.49 21.62; 1.56 8.48 21.66; 1.02 6.10 20.83; -1.01 3.78 20.77; 2.44 7.43 19.98; 0.02 4.94 19.93; -3.86 4.00 19.15; -0.97 1.25 19.02; -0.75 3.79 16.72; 1.68 6.80 18.18; 1.45 4.92 16.92; 0.46 8.21 17.34; -3.88 5.01 16.55; 3.28 5.62 16.48; 3.09 5.78 6.09; -0.91 8.79 6.00; -0.91 8.79 8.14; 3.09 5.78 8.13; 3.10 5.78 10.27; -0.91 8.78 10.26; -0.90 8.79 12.38; 3.10 5.78 12.38; 3.13 5.80 14.49; -0.85 8.72 14.51; -3.92 4.78 6.09; 2.09 7.78 6.00; 2.09 7.79 8.14; -3.92 4.78 8.13; -3.91 4.78 10.27; 2.09 7.79 10.26; 2.10 7.79 12.38; -3.92 4.79 12.39; -3.92 4.73 14.50; 2.07 7.81 14.55; 2.09 2.78 6.09; -1.92 5.78 6.00; -1.91 5.78 8.14; 2.09 2.77 8.13; 2.09 2.78 10.27; -1.92 5.78 10.26; -1.92 5.77 12.40; 2.09 2.78 12.38; 2.10 2.79 14.47; -1.95 5.79 14.57; 0.09 6.78 6.09; 1.09 4.78 6.00; 1.09 4.78 8.14; 0.09 6.78 8.13; 0.08 6.78 10.27; 1.09 4.77 10.26; 1.10 4.78 12.41; 0.09 6.77 12.38; 0.10 6.80 14.46; 1.16 4.80 14.55; -0.91 3.78 6.09; 0.09 1.77 6.00; 0.09 1.78 8.14; -0.91 3.78 8.13; -0.91 3.78 10.27; 0.09 1.78 10.26; 0.08 1.78 12.41; -0.92 3.79 12.43; -0.96 3.78 14.56; 0.02 1.80 14.54"}, "run_times": ["structure search with the learned potential PET-MAD and D3 (170 atoms): 541 s on 16 vCPUs (AMD EPYC).", "r²SCAN+rVV10 relaxation of the stack in our DFT code (170 atoms): 394 s on 32 vCPUs (AMD EPYC).", "r²SCAN+rVV10 gating of the stack with frozen ions in our DFT code (170 atoms): 594 s on 32 vCPUs (AMD EPYC).", "r²SCAN+rVV10 gating of the stack with relaxed ions in our DFT code (170 atoms): 3,876 s on 60 vCPUs (Intel Xeon).", "r²SCAN+rVV10 dielectric response of the bulk crystal in our DFT code (12 atoms): 71 s on 16 vCPUs (AMD EPYC)."]}